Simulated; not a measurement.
{"formula": "AgCuHgI4", "space_group": "P222", "property": "band gap", "method": {"name": "HSE06, without phonons or spin–orbit coupling, but for the values that name the coupling", "program": "dft", "known_error": "In our tests on 80 compounds of Cu or Ag, HSE06 missed the measured gap by 0.35 eV on average, and was usually too narrow."}, "notes": ["The change that spin–orbit coupling makes to the gap is from HSE06 made self-consistent with it.", "The remaining notes are on the crystal's structure and ground state.", "r²SCAN binds monovalent Cu in halides too weakly against divalent Cu and the metal, by 0.3 to 0.5 eV for each Cu atom in our tests against measurement. So it makes the real CuCl, CuBr and CuI unstable, and halides with less Cu too stable."], "structure": {"cell": {"a": 6.19, "b": 6.3, "c": 6.208}, "sites": [["Ag", "1a", 0, 0, 0], ["Cu", "1e", 0.5, 0.5, 0], ["Hg", "1g", 0, 0.5, 0.5], ["I", "4u", 0.283, 0.2467, 0.2503]], "relaxed_in": "r²SCAN+rVV10", "starting_structure": "a calculated one from the Open Quantum Materials Database"}, "values": {"band_gap_eV": 1.68, "gap_type": "direct", "valence_top_at": "Γ", "conduction_bottom_at": "Γ", "least_direct_gap_eV": 1.68, "band_gap_with_spin_orbit_eV": 1.44, "least_direct_gap_with_spin_orbit_eV": 1.44}, "ground_state": {"method": "r²SCAN+rVV10", "program": "dft", "energy_above_hull_meV_per_atom": 11, "band_gap_eV": 0.89, "band_gap_with_spin_orbit_eV": 0.74, "magnetic_order": "none"}, "run_times": {"this_property": ["HSE06 single point with band energies (7 atoms, 54 k-points, bands at 6 k-points): 23 s on 16 vCPUs (Intel Xeon).", "HSE06 single point (7 atoms, 3×3×3 k-mesh): 13 s on 16 vCPUs (Intel Xeon).", "HSE06+SOC single point (7 atoms, 3×3×3 k-mesh): 2.3 min on 16 vCPUs (Intel Xeon).", "Together these used 46 vCPU-minutes."]}}